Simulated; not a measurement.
{"material": "amorphous Zn₆₇Ge₂₅Ga₈ oxide", "nominal_atomic_percent": {"Ga": 3.49, "Ge": 10.92, "O": 56.33, "Zn": 29.26}, "how_its_cells_were_made": "The learned potential PET-MAD-S 1.6 cooled 6 melts of about 103 atoms (starting temperature 3200 to 3700 K) at 71 to 81 K/ps, with its pressure corrected to DFT's, to 45% of their starting temperature, and then to 300 K in a few ps. VASP, in r²SCAN+rVV10 without spin, then relaxed each glass's atoms and volume at 0 K. Springs kept the hot anions from pairing. So fast a quench leaves more disorder than a real glass has, and the composition may really crystallise or unmix.", "cell": "Number 4 of 6. One cell's values scatter about the glass's.", "atoms_in_the_cell": {"Ga": 4, "Ge": 11, "O": 58, "Zn": 30}, "structure": {"method": "A learned potential's quench, last relaxed in r²SCAN+rVV10 by our DFT code.", "cubic_cell_side_angstrom": 10.921, "positions_angstrom": {"Ga": [[2.65, 9.64, 5.2], [7.72, 4.29, 8.02], [2.13, 4.46, 9.19], [5.6, 10.19, 3.05]], "Ge": [[1.17, 7.65, 8.79], [5.51, 1.68, 0.66], [10.51, 1.45, 2.28], [10.74, 9.49, 3.49], [5.26, 0.35, 6.21], [4.92, 7.52, 5.09], [3.43, 4.83, 4.36], [8.1, 3.5, 2.8], [1.4, 0.49, 7.69], [9.05, 6.26, 4.18], [3.13, 9.87, 1.82]], "O": [[0.55, 2.88, 2.33], [1.18, 6.05, 9.65], [2.48, 8.34, 1.19], [0.02, 0.35, 3.6], [7.07, 4.67, 9.72], [4.85, 9.62, 1.36], [5.45, 8.21, 3.58], [10.59, 6.23, 4.98], [4.84, 1.97, 5.66], [9.23, 6.75, 10.57], [3.25, 7.83, 5.52], [1.38, 0.36, 9.44], [8.42, 2.61, 8.43], [9.15, 4.49, 3.83], [0.59, 7.31, 7.15], [10.17, 0.69, 0.75], [4.93, 5.82, 4.44], [8.92, 7.03, 2.67], [7.68, 6.45, 5.23], [5.21, 8.05, 9.51], [6.11, 10.58, 4.82], [2.18, 3.44, 10.79], [5.74, 7.78, 6.6], [4.43, 1.02, 10.42], [3.94, 10.14, 6.51], [8.04, 9.39, 0.01], [6.31, 4.17, 6.9], [7.51, 10.15, 2.64], [6.58, 7.24, 1.06], [6.2, 0.27, 7.65], [2.05, 0.13, 1.15], [2.09, 5.81, 3.84], [8.84, 8.75, 7.66], [3.76, 6.02, 1.06], [8.49, 1.15, 5.62], [5.36, 1.11, 2.35], [0.87, 3.99, 7.92], [0.27, 3.47, 5.28], [2.65, 1.62, 7.25], [3.49, 10.22, 3.56], [2.79, 8.19, 8.88], [9.52, 9.18, 4.73], [0.47, 5.6, 1.77], [10.75, 1.25, 7.35], [9.13, 5.4, 7.72], [10.11, 3.64, 10.23], [7.19, 1.51, 0.19], [3.17, 4.34, 5.98], [5.22, 3.43, 0.71], [1.25, 10.04, 6.54], [8.84, 1.9, 2.81], [6.61, 3.57, 3.69], [1.28, 8.76, 4.15], [0.12, 8.72, 9.71], [10.56, 9.02, 1.81], [3.62, 3.57, 3.18], [3.87, 4.33, 8.67], [8.17, 4.2, 1.24]], "Zn": [[9.05, 8.48, 9.55], [7.61, 5.85, 0.31], [0.55, 10.17, 0.08], [7.65, 7.68, 6.76], [8.1, 10.66, 4.46], [2.08, 6.63, 1.98], [1.41, 7.09, 5.28], [1.77, 3.03, 6.37], [8.22, 3.04, 10.52], [10.4, 9.01, 6.57], [5.23, 4.31, 9.92], [10.31, 7.12, 1.22], [6.2, 8.95, 10.76], [7.81, 1.15, 7.38], [0.43, 3.96, 0.71], [6.6, 4.8, 5.16], [10.43, 2.61, 8.64], [10.67, 5.07, 6.6], [3.48, 4.05, 1.27], [10.14, 1.92, 5.52], [5.08, 2.33, 3.78], [0.36, 4.48, 3.56], [4.53, 3.36, 7.07], [5.07, 6.97, 2.12], [8.27, 0.13, 0.98], [2.6, 1.4, 10.54], [10.1, 5.47, 9.45], [4.46, 8.74, 7.9], [3.67, 7.59, 10.56], [7.89, 8.43, 1.89]]}}, "density": {"method": "The volume that VASP's r²SCAN+rVV10 gave after the learned potential's quench.", "known_error": "It was 4% from the measured density (root mean square) in 45 oxide glasses and dense films.", "g_per_cm3": 5.06}, "thermal_conductivity": {"method": "Calculated by the harmonic theory of Allen and Feldman, in r²SCAN+rVV10 without spin, by our plane-wave PAW DFT code. That relaxed the cell's atoms again at its volume, to 0.003 eV/Å, and found its force constants by perturbation theory, at 500 eV and Γ. They were interpolated to 4×4×4 wavevectors, with the long-ranged forces of the Born charges. A mode's diffusivity sums its couplings to the others by the heat flux, and we gave that sum's delta function a Gaussian's standard deviation of 0.93 meV, which is four spacings of the lower half of the modes. The modes have Bose–Einstein statistics, and the structure is frozen at every temperature. Anharmonicity, the long free paths of sound waves, any electrons' heat and a film's interfaces are left out.", "known_error": "It usually reads low, and it failed its check on films. For about 55 bulk oxide glasses at room temperature, it gave a median 0.8 of the measured value, and 0.65 to 1.1 for eight in ten. About a quarter of those were measured as diffusivities, which we multiplied by our own heat capacities. For 19 oxide and nitride films the median was 0.8 too, but that range was 0.5 to 1.6, and it predicted the changes between one laboratory's films no better than assuming none. In–Zn and In–Ga–Zn oxides read 0.45 to 0.75, and no oxide of Hf or Zr could be checked. Other temperatures are nearly unchecked, and the cold values can be much lower still, as Si₃N₄'s was at 100 K.", "at_300_k_w_per_m_k": 0.69, "along_x_y_and_z_at_300_k_w_per_m_k": [0.706, 0.642, 0.723], "by_temperature_w_per_m_k": {"100 K": 0.432, "150 K": 0.543, "200 K": 0.613, "250 K": 0.659, "300 K": 0.69, "400 K": 0.73, "500 K": 0.751, "600 K": 0.764}}, "dielectric_response": {"method": "Perturbation theory in r²SCAN+rVV10 by our DFT code, on a shifted 2×2×2 mesh, with the ions' part from the harmonic modes at Γ. One soft mode can dominate that part in a cell.", "known_error": "These weren't themselves checked against measurements. In 356 oxide cells both constants were a median 2% above those of a method in VASP, whose static constant erred by about 25% against measured oxides. That one was 1.6 to 1.8 times too high for five of nine films with much La or Zr, and only 0.4 to 0.6 of the four highest measured constants, those of Nb₂O₅, SrTa₂O₆, LaLuO₃ and a bismuth borate.", "electronic_dielectric_constant": 3.63, "static_dielectric_constant": 11.3, "mean_born_charges_e": {"Ga": 2.92, "Ge": 3.22, "O": -1.9, "Zn": 2.1}}, "run_times": ["r²SCAN+rVV10 relaxation, perturbation theory with a field and Allen–Feldman sums in our DFT code (103 atoms): 613 s on 16 vCPUs (AMD EPYC)."]}